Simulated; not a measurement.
{"formula": "Rb2PtI2Cl4", "space_group": "I4/mmm", "property": "refractive index and optical absorption", "method": {"name": "r²SCAN+rVV10 by independent particles, moved to HSE06's gap, without excitons, local fields, phonons or spin–orbit coupling", "program": "dft", "known_error": "In our tests on 54 crystals with direct gaps over 1.2 eV, it missed the refractive index measured below the gap by 3% on average, while Abbe numbers were about a quarter too high, and absorption near the edge was often only half the measured."}, "notes": ["If p, d or f levels of Pt and I form a band edge, spin–orbit coupling mixes them, which can brighten a weak or forbidden transition, though not one that parity forbids, and can shrink the spread between polarisations.", "The onsets share the error of HSE06's gap. We have no test on such crystals, and in our tests on nine compounds of Pd, Pt or Ir without moments, none an oxide, fluoride or chloride, HSE06 missed the measured gap by 0.3 eV on average, either way.", "Coordinates of k are in the reciprocal axes of the conventional cell.", "The remaining notes are on the crystal's structure and ground state.", "With spin–orbit coupling a gap in r²SCAN+rVV10 is usually too narrow, so it needn't be nearer the real one than the gap without."], "caution": "Some of these results are doubtful; see the notes after them.", "values": {"refractive_index_at_long_wavelengths": 2.21, "electronic_permittivity": 4.9, "refractive_index_at_589_nm": 2.62, "refractive_index_at_589_nm_by_polarisation": {"across c": 2.26, "along c": 3.23}, "birefringence_at_long_wavelengths": 0.422, "birefringence_at_589_nm": 0.977, "abbe_number": null, "onset_of_direct_absorption_at_1_per_μm_eV": 2.02, "onset_above_band_gap_eV": 0.51, "onset_of_direct_absorption_at_10_per_μm_eV": 2.46, "direct_absorption_at_589_nm_per_μm": 1.3, "efficiency_of_an_ideal_solar_cell_0.5_μm_thick_by_direct_absorption_percent": 15.6}, "structure": {"cell": {"a": 7.638, "c": 9.462}, "sites": [["Rb", "4d", 0, 0.5, 0.25], ["Pt", "2a", 0, 0, 0], ["I", "4e", 0, 0, 0.2831], ["Cl", "8h", 0.2163, 0.2163, 0]], "relaxed_in": "r²SCAN+rVV10", "starting_structure": "a calculated one, made by putting other elements into a structure from the Materials Project or the Crystallography Open Database and relaxing it with the learned potential PET-OMat"}, "ground_state": {"method": "r²SCAN+rVV10", "program": "dft", "energy_above_hull_meV_per_atom": 20, "magnetic_order": "none"}, "notes_on_the_results": {"notes": ["Every transition is moved up by 0.71 eV, which makes the least direct gap 1.78 eV, as in HSE06. The band gap in HSE06 is 1.51 eV, and without phonons nothing is absorbed between the two.", "The transition across r²SCAN+rVV10's least direct gap, at the zone-boundary point k = (0.5, 0.5, 0), is forbidden or nearly so: its Kane energy 2|p|²/m is under 0.01 eV. The first transition at that point whose mean Kane energy is 1 eV or more lies 0.58 eV higher.", "Some polarisation reaches 1 per μm at 1.96 eV, and at 2.50 eV all of them do, a spread of 0.54 eV. By axis, it is first reached at 2.50 eV across c and 1.96 eV along c.", "Up to 9 eV, the mean ε₂, smoothed by 0.1 eV, has peaks of 7.0 at 3.2 eV and 3.8 at 6.2 eV.", "Light of 589 nm lies above the direct gap, so the index there is the real part of a complex one, which we haven't tested and which can change fast with the wavelength. The mean index rises by 0.4727 from 656 to 486 nm, for an Abbe number of 3.4, which doesn't count, since the crystal absorbs at or near those wavelengths.", "Sunlight (AM1.5G) offers 28.7 mA/cm² above the band gap of 1.51 eV, of which a film 500 nm thick on a mirror, with no reflection at its front, absorbs 14.2 by direct transitions. With only the radiative loss of a perfect absorber with that gap, a film's efficiency would be 15.6%.", "Spin–orbit coupling, which is left out, narrows the least direct gap by 0.19 eV, and may move the onsets by as much. The absorption at 589 nm could then be much stronger.", "The remaining notes are on the crystal's structure and ground state.", "In our tests on compounds of Rh, Ir, Pd, Pt or Au with oxygen or a halogen, so narrow a gap in r²SCAN+rVV10 was typically 45 to 65% narrower than HSE06's, which may itself be too wide."]}, "run_times": {"this_property": ["HSE06 single point with band energies (9 atoms, 75 k-points, bands at 3 k-points): 20 s on 16 vCPUs (AMD EPYC).", "r²SCAN+rVV10 single point with independent-particle optics (9 atoms, 5×5×5 k-mesh, 103 bands, k·p interpolation between the k-points): 27 s on 4 vCPUs (AMD EPYC).", "r²SCAN+rVV10 single point with independent-particle optics (9 atoms, 5×5×5 k-mesh, 1 k-point for the optics, 20 empty bands): 15 s on 4 vCPUs (AMD EPYC).", "Together these used 8.1 vCPU-minutes."]}}